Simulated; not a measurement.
{"formula": "BaZnCoF6", "space_group": "C2/c", "property": "orbital make-up of the electronic states", "method": {"name": "r²SCAN+U (U = 2.3 eV on Co), with Löwdin's projections of the states", "program": "our DFT code", "known_error": "In our tests on eleven compounds of Cr to Ni, VASP's U, which acts on other orbitals than our DFT code's, gave the d states 1 to 9 points more of the valence edge, in one made the lowest empty state another band's, and moved the d states' centre up by up to 0.4 eV and the anion's p down by up to 0.6 in the five where those were compared, while another choice of orbitals often changes a share by 10 to 60% of itself."}, "notes": ["Our DFT code projects the states on free atoms' orbitals, made orthogonal by Löwdin's method, and our own script averages over energy, so counts and shares are approximate.", "A shell's centre is the mean energy of the middle 80% of its filled states, over all its element's atoms, and its marks are the means around their 10% and 90% points. Its count includes its share of the bonds, so a formally empty shell has one too.", "What a shell has below the lowest energy that is counted, as in the 2s bands of N, O and F, is left out, so its count can be short.", "In our tests against measurement (in arXiv:1505.05245 and arXiv:2007.11150), r²SCAN put the d states of Zn and Cd 1.6 to 3.2 eV too high.", "Energies are from the valence-band top, and states are counted down to −12 eV, or −17 for Ba 5p and Zn 3d. A shell may have gaps between its marks, so its centre is a mean and needn't be a level. Weight in a distant band can pull a mark far out, and the centre too.", "The U lowers the filled states of the shell that it acts on and raises the empty ones, so these figures depend on its size.", "The shares of the highest filled and the lowest empty state are means over any states that are degenerate with them. Those within 0.3 eV can differ, since a flatter band nearby can outweigh that state.", "The rest of the states lies in shells that aren't named, such as most elements' outer s, or in no orbital, as between the atoms. Most metals' empty p shells aren't projected on, so their neighbours' counts and shares take in part of that weight.", "The empty d shell of Ba is projected on for the shares, and not for the counts.", "The d shell of Ba is wide enough to take in part of the neighbours' states, so its weight in the filled states can be too high.", "These states are calculated without spin–orbit coupling, which would split Ba 5p.", "The remaining notes are on the crystal's structure and ground state.", "The crystal's structure is within 0.1 Å of space group P-31c.", "In our tests on five chlorides and bromides, the gap in r²SCAN with a U was up to 1.5 eV too narrow. We have tested no fluoride, whose gap may be several eV too narrow.", "r²SCAN+U can choose the wrong magnetic order, or give one to a crystal that really has none.", "With a U, an order of the d orbitals can distort a crystal far more than it really does."], "caution": "The crystal's structure or ground state is in some doubt; see the notes after the results.", "values": {"filled_shells": {"Ba 5p": {"electrons_per_atom": 6.0, "centre_eV": -10.77, "lower_mark_eV": -10.8, "upper_mark_eV": -9.5}, "Zn 3d": {"electrons_per_atom": 10.0, "centre_eV": -4.12, "lower_mark_eV": -5.5, "upper_mark_eV": -1.9}, "Co 3d": {"electrons_per_atom": 7.1, "centre_eV": -2.08, "lower_mark_eV": -5.3, "upper_mark_eV": -0.1}, "F 2p": {"electrons_per_atom": 5.8, "centre_eV": -3.83, "lower_mark_eV": -5.5, "upper_mark_eV": -2.1}}, "shares_within_0.3_eV_of_the_valence_band_top_percent": {"Co 3d": 87, "F 2p": 12, "the rest": 1}, "shares_within_0.3_eV_of_the_conduction_band_bottom_percent": {"Co 3d": 95, "F 2p": 3, "the rest": 1}, "shares_of_the_highest_filled_state_percent": {"Co 3d": 86, "F 2p": 14}, "shares_of_the_lowest_empty_state_percent": {"Co 3d": 96, "F 2p": 3, "Ba 5d": 1, "the rest": 1}, "other_spins_edge_below_the_valence_band_top_eV": 0.86, "other_spins_edge_above_the_conduction_band_bottom_eV": 0.14, "top_and_bottom_have_opposite_spins": false}, "structure": {"cell": {"a": 5.361, "b": 9.357, "c": 11.15, "beta": 90.06}, "sites": [["Ba", "4a", 0, 0, 0], ["Zn", "4e", 0, 0.3345, 0.25], ["Co", "4e", 0, 0.6669, 0.25], ["F", "8f", 0.1158, 0.4994, 0.3541], ["F", "8f", 0.1855, 0.1888, 0.3522], ["F", "8f", 0.1883, 0.1879, 0.852]], "relaxed_in": "r²SCAN+U (U = 2.3 eV on Co)", "starting_structure": "a calculated one from the Alexandria database"}, "ground_state": {"method": "r²SCAN+U", "program": "our DFT code", "energy_above_hull_meV_per_atom": 29, "magnetic_order": "ferromagnetic", "kind_of_order_is_decided_in_this_method": false}, "notes_on_the_results": {"notes": ["The highest energy at which Ba 5p holds most of the states is −10.67 eV, and the next band begins 4.70 eV above that.", "The remaining notes are on the crystal's structure and ground state.", "The crystal's relaxation began in space group P-31c with 18 atoms in the primitive cell, and didn't keep that symmetry.", "The magnetic order is undecided, since the lowest states are too close to rank with confidence.", "The electrons with a U may settle in several states, and this is the lowest that a search found in this cell."]}, "run_times": {"this_property": ["Our DFT code, r²SCAN+U single point with density of states, 2 runs (18 atoms, 108 k-points, 720-point k-mesh for the density of states, spin-polarised): 82 to 96 s each on 16 vCPUs (AMD EPYC).", "Of these, the runs added for the analysis of the shells (methods run: r²SCAN+U) used 22 vCPU-minutes.", "Of these, the runs added for the analysis of the band edges (methods run: r²SCAN+U) used 26 vCPU-minutes.", "A calculation may also rest on runs that weren't added for it."]}}